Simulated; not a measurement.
{"formula": "TiNbSe4", "space_group": "C2/m", "property": "electric field gradients and quadrupole couplings", "method": {"name": "r²SCAN+rVV10", "program": "dft", "known_error": "In our tests on 74 crystals, 83 quadrupole couplings of various elements lay typically 10% from the measured ones, and within 25% four times in five, though small ones can be far off."}, "notes": ["The gradients are for atoms at rest. Vzz is the tensor's principal value of largest size. A coupling is the size of eQVzz/h, for the isotope's tabulated quadrupole moment Q (Stone, IAEA, INDC(NDS)-0833, 2021). A site's number counts its element's sites in the structure's order."], "caution": "Some of these results are doubtful; see the notes after them.", "values": {"sites": {"Ti": {"Vzz_1e21_V_per_m2": -3.22, "asymmetry": 0.19, "isotope": "49Ti", "quadrupole_coupling_size_MHz": 19.2, "highest_NQR_line_MHz": 4.11}, "Nb": {"Vzz_1e21_V_per_m2": -6.47, "asymmetry": 0.15, "Vzz_axis": "at 57° to its shortest bond (to Se)", "isotope": "93Nb", "quadrupole_coupling_size_MHz": 50.1, "highest_NQR_line_MHz": 8.33}, "Se1": {"Vzz_1e21_V_per_m2": -3.51, "asymmetry": 0.1}, "Se2": {"Vzz_1e21_V_per_m2": -3.47, "asymmetry": 0.25}}}, "structure": {"cell": {"a": 13.8, "b": 3.51, "c": 6.097, "beta": 116.4}, "sites": [["Ti", "2a", 0, 0, 0], ["Nb", "2d", 0, 0.5, 0.5], ["Se", "4i", 0.1296, 0, 0.4584], ["Se", "4i", 0.3729, 0, 0.0352]], "relaxed_in": "r²SCAN+rVV10", "starting_structure": "a calculated one from the Alexandria database"}, "ground_state": {"method": "r²SCAN+rVV10", "program": "dft", "energy_above_hull_meV_per_atom": 28, "magnetic_order": "none"}, "notes_on_the_results": {"notes": ["By Löwdin's projections, Nb's d orbitals hold 4.03 electrons, and dxy + dx²−y² − (dxz + dyz)/2 − dz² is −0.10, with z along the axis of Vzz. These counts move charge from anions to cations, so they compare only between sites with like neighbours, and to about 0.03 electron. A positive imbalance makes Vzz more positive, but uneven p orbitals, which aren't counted, often outweigh it.", "At Ti, Se1 and Se2, a coarser mesh of k-points may change the gradient by up to a quarter, or by 0.04 × 10²¹ V/m² where it is small."]}, "run_times": {"this_property": ["r²SCAN+rVV10 single point with electric field gradients, 2 runs (6 atoms): 16 s (1,536 k-points) and 26 s (3,000 k-points) on 16 vCPUs (AMD EPYC).", "r²SCAN+rVV10 single point (6 atoms, 648 k-points): 12 s on 16 vCPUs (AMD EPYC).", "Together these used 14 vCPU-minutes."]}}